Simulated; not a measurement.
{"formula": "KAgMnCl4", "space_group": "P2_1/m", "property": "orbital make-up of the electronic states", "method": {"name": "r²SCAN+U+rVV10 (U = 1.7 eV on Mn), with Löwdin's projections of the states", "program": "our DFT code", "known_error": "In our tests on eleven compounds of Cr to Ni, VASP's U, which acts on other orbitals than our DFT code's, gave the d states 1 to 9 points more of the valence edge, in one made the lowest empty state another band's, and moved the d states' centre up by up to 0.4 eV and the anion's p down by up to 0.6 in the five where those were compared, while another choice of orbitals often changes a share by 10 to 60% of itself."}, "notes": ["Our DFT code projects the states on free atoms' orbitals, made orthogonal by Löwdin's method, and our own script averages over energy, so counts and shares are approximate.", "A shell's centre is the mean energy of the middle 80% of its filled states, over all its element's atoms, and its marks are the means around their 10% and 90% points. Its count includes its share of the bonds, so a formally empty shell has one too.", "Energies are from the valence-band top, and states are counted down to −12 eV, or −17 for K 3p and Cl 3p. A shell may have gaps between its marks, so its centre is a mean and needn't be a level. Weight in a distant band can pull a mark far out, and the centre too.", "The U lowers the filled states of the shell that it acts on and raises the empty ones, so these figures depend on its size.", "The shares of the highest filled and the lowest empty state are means over any states that are degenerate with them. Those within 0.3 eV can differ, since a flatter band nearby can outweigh that state.", "The remaining notes are on the crystal's structure and ground state.", "In our tests on five chlorides and bromides, the gap in r²SCAN with a U was up to 1.5 eV too narrow.", "r²SCAN+U+rVV10 can choose the wrong magnetic order, or give one to a crystal that really has none."], "caution": "Some of these results are doubtful; see the notes after them.", "values": {"filled_shells": {"K 3p": {"electrons_per_atom": 6.0, "centre_eV": -12.27, "lower_mark_eV": -12.3, "upper_mark_eV": -12.2}, "Ag 4d": {"electrons_per_atom": 9.9, "centre_eV": -1.66, "lower_mark_eV": -3.2, "upper_mark_eV": -0.4}, "Mn 3d": {"electrons_per_atom": 5.2, "centre_eV": -2.77, "lower_mark_eV": -4.1, "upper_mark_eV": -0.6}, "Cl 3p": {"electrons_per_atom": 5.6, "centre_eV": -2.33, "lower_mark_eV": -3.9, "upper_mark_eV": -0.6}}, "shares_within_0.3_eV_of_the_valence_band_top_percent": {"Cl 3p": 54, "Ag 4d": 34, "Mn 3d": 10, "the rest": 2}, "shares_within_0.3_eV_of_the_conduction_band_bottom_percent": {"Cl 3p": 10, "Mn 3d": 3, "the rest": 87}, "shares_of_the_highest_filled_state_percent": {"Cl 3p": 59, "Ag 4d": 33, "Mn 3d": 7, "the rest": 1}, "shares_of_the_lowest_empty_state_percent": {"Cl 3p": 7, "Mn 3d": 2, "the rest": 91}}, "structure": {"cell": {"a": 6.368, "b": 6.907, "c": 8.39, "beta": 104.48}, "sites": [["K", "2e", 0.2274, 0.25, 0.0503], ["Ag", "2e", 0.1937, 0.25, 0.54], ["Mn", "2e", 0.7607, 0.25, 0.6669], ["Cl", "2e", 0.5145, 0.25, 0.4075], ["Cl", "2e", 0.6199, 0.25, 0.8984], ["Cl", "4f", 0.0287, -0.002, 0.7212]], "relaxed_in": "r²SCAN+U+rVV10 (U = 1.7 eV on Mn)", "starting_structure": "a calculated one from the Alexandria database"}, "ground_state": {"method": "r²SCAN+U+rVV10", "program": "our DFT code", "energy_above_hull_meV_per_atom": 81, "magnetic_order": "antiferromagnetic"}, "notes_on_the_results": {"notes": ["The highest energy at which K 3p holds most of the states is −12.16 eV, and the next band begins 7.60 eV above that.", "The rest of the states lies in shells that aren't named, such as most elements' outer s, or in no orbital, as between the atoms. At the conduction-band bottom it is so large that the named shells are a poor description. Most metals' empty p shells aren't projected on, so their neighbours' counts and shares take in part of that weight."]}, "run_times": {"this_property": ["Our DFT code, r²SCAN+U+rVV10 single point with density of states (14 atoms, 48 k-points, 504-point k-mesh for the density of states, spin-polarised): 3.1 min on 16 vCPUs (Intel Xeon)."]}}